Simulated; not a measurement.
{"formula": "PtTeSe4", "space_group": "C2/m", "property": "point defect", "of": {"defect": "Co on Te's site"}, "method": {"name": "r²SCAN+rVV10 supercell at one k-point, searched from several starting structures in PBEsol, corrected for its size, and set against HSE06's band edges", "program": "VASP 6.6.1, with our DFT code for the band edges and the permittivity, and pydefect 0.10.1 for the correction", "known_error": "Twenty-nine levels of Ti to Cu, nearly all in tetrahedral semiconductors, were 0.2 eV from measured ones on average, but both in gaps of over 3.5 eV were 0.8 too high; formation energies were 0.5 eV off for Schottky and Frenkel pairs, nearly all in halides, and a like calculation of neutral oxygen vacancies was 0.8 eV off."}, "notes": ["Only the nearest neighbours are listed, so longer bonds may be left out.", "The remaining notes are on the crystal's structure and ground state.", "Without spin–orbit coupling, a narrow gap in r²SCAN+rVV10 of a compound of Sb, Te, Hg or Tl can be too wide as well as too narrow."], "caution": "Some of these results are doubtful; see the notes after them.", "values": {"host_band_gap_eV": 0.43, "stable_charges": [0, -1], "transition_levels": [{"charges": "0/-1", "above_valence_band_eV": 0.01, "below_conduction_band_eV": 0.42, "kind": "shallow acceptor"}], "formation_energy_with_fermi_level_at_valence_band_top_eV": {"0": 0.17, "-1": 0.17}, "formation_energy_with_fermi_level_in_mid_gap_eV": -0.04, "growth_for_these_energies": {"favours_the_defect": "most", "chemical_potentials_from_elements_at_0_K_eV": {"Co": -1.05, "Te": 0.0}, "in_equilibrium_with": ["the phases into which the crystal would decompose, in its place", "solid TeSe₂ from the Materials Project", "solid CoSe₂ from the Materials Project"]}}, "structure": {"cell": {"a": 12.075, "b": 3.797, "c": 6.588, "beta": 101.02}, "sites": [["Pt", "2a", 0, 0, 0], ["Te", "2d", 0, 0.5, 0.5], ["Se", "4i", 0.1329, 0, 0.3474], ["Se", "4i", 0.3791, 0, 0.0923]], "relaxed_in": "r²SCAN+rVV10", "starting_structure": "a calculated one from the Open Quantum Materials Database"}, "ground_state": {"method": "r²SCAN+rVV10", "program": "our DFT code", "energy_above_hull_meV_per_atom": 63, "magnetic_order": "none"}, "notes_on_the_results": {"notes": ["Charges from +1 to −3 were calculated, in a supercell of 48 atoms whose images lie 10.1 Å apart. There, at one mean-value k-point, away from Γ, VASP relaxed 27 defect structures with PBEsol, and then, with r²SCAN+rVV10, the best at each charge that the defect held. A relaxation stops, often at its first step in the second functional, once it is predicted to gain under 4 meV more in the first or 8 meV in the second, and that gain is counted. One that runs out of steps may have up to 50 meV left. The size correction (after Kumagai and Oba) uses a static permittivity of 13 to 63 by axis, from our DFT code's perturbation theory with r²SCAN. That functional gives this crystal a direct gap of only 0.40 eV, so the permittivity is a rough one, from a coarse k-mesh that avoids the points of high symmetry.", "Aligned by the mean electrostatic potential, HSE06's valence-band top lies 0.12 eV below r²SCAN+rVV10's, and its conduction-band bottom 0.20 eV above r²SCAN+rVV10's, whose gap is 0.11 eV with the supercell's settings. These values leave out spin–orbit coupling, which widens the ground state's gap by 0.02 eV. Unless it is said below, a deep level stays put while those edges move, so its depth changes by that edge's shift.", "The level (0/−1) is shallow: no deeper state of its hole was found by a search that began in PBEsol, and a hydrogen-like model with a calculated band mass of 0.43 free-electron masses binds it by under 0.01 eV.", "At a charge of −1, it has 6 Se at 2.42 Å, where Te had 6 Se at 2.80 Å.", "These energies put the crystal 63 meV per atom above its competing phases of other formulas, so it is taken as level with them, which narrows the chemical potentials' range or fixes them.", "Where Co has a partly filled d or f shell, its levels are less sure, since r²SCAN misplaces such a shell. This method can miss carriers that trap themselves on low-spin Co in its oxides, so it may miss one on Pt here, and a shallow level may in truth be deep.", "With the Fermi level at the valence-band top, the formation energy is 0.53 eV at a charge of +1. By these runs that charge is never stable, and in a larger cell the defect may not keep it.", "With the Fermi level less than 0.25 eV below the conduction-band bottom its energy is below zero, so it would form until it had pushed the Fermi level back. No growth is in equilibrium with so unstable a crystal. Its own atoms' chemical potentials are on average 0.06 eV higher than those that are used, and one element's may be many times that, which would shift the formation energies, but not the levels.", "The remaining notes are on the crystal's structure and ground state.", "The crystal's relaxation began in space group P-1 with 6 atoms in the primitive cell, and ended within 0.03 Å of the higher symmetry of space group C2/m."]}, "run_times": {"this_property": ["Our DFT code, r²SCAN single point, 2 runs (6 atoms): 6 s (72 k-points) and 15 s (288 k-points) on 4 vCPUs (AMD EPYC).", "Our DFT code, r²SCAN single point with band energies (6 atoms, 160 k-points, bands at 390 k-points): 10 s on 16 vCPUs (AMD EPYC).", "Our DFT code, r²SCAN single point with band energies, 2 runs (6 atoms, 160 k-points): 14 s (bands at 91 k-points) and 14 s (bands at 90 k-points) on 4 vCPUs (AMD EPYC).", "Our DFT code, HSE06 single point with band energies, 3 runs (6 atoms, 112 k-points): from 3.0 min (bands at 9 k-points) to 4.0 min (bands at 14 k-points) on 16 vCPUs (AMD EPYC), summing to 10 min.", "Our DFT code, HSE06 single point (6 atoms, 112 k-points): 87 s on 16 vCPUs (AMD EPYC).", "Our DFT code, r²SCAN single point with band energies (6 atoms, 128 k-points, bands at 4 k-points): 10 s on 4 vCPUs (AMD EPYC).", "Our DFT code, r²SCAN DFPT permittivity and Born charges with their ground state (6 atoms, 72 k-points): 91 s on 16 vCPUs (AMD EPYC).", "Our DFT code, r²SCAN DFPT Γ-point phonons with their ground state (6 atoms, 72 k-points): 4.5 min on 16 vCPUs (AMD EPYC).", "pydefect, finite-size charge corrections, 25 runs: 2 to 3 s each on 4 vCPUs, summing to 57 s.", "Its runs, timed or not, include those on the perfect crystal, and any on an element, but not those behind its hull of competing phases."]}}